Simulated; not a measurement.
{"formula": "Y2Rh3Ge5", "space_group": "Ibam", "property": "magnetic moments under pressure", "method": {"name": "r²SCAN, from cells of slightly less and more volume with the shape and atoms relaxed, at 0 K", "program": "dft", "known_error": "In our tests of r²SCAN on three strongly magnetic metals, the net moment's fall with pressure was within 12% of the measured one in two of them, but three times too small in YFe₂, and in 29 crystals whose d ln m/d ln V was 1 or more, another meta-GGA found no magnetic order in half, and typically differed by a factor of two in the rest."}, "caution": "The crystal's structure or ground state is in some doubt; see the notes after the results.", "structure": {"cell": {"a": 10.056, "b": 11.852, "c": 5.95}, "sites": [["Y", "8j", 0.2289, 0.3657, 0], ["Rh", "4a", 0, 0, 0.25], ["Rh", "8j", 0.1069, 0.6419, 0], ["Ge", "4b", 0.5, 0, 0.25], ["Ge", "8g", 0, 0.2207, 0.25], ["Ge", "8j", 0.1629, 0.098, 0]], "relaxed_in": "r²SCAN", "starting_structure": "a calculated one from the Materials Project"}, "values": {"log_moment_slope_with_log_volume": null, "hydrostatic_bulk_modulus_GPa": 133}, "ground_state": {"method": "r²SCAN", "program": "dft", "energy_above_hull_meV_per_atom": 0, "magnetic_order": "ferromagnetic", "kind_of_order_is_decided_in_this_method": false}, "notes_on_the_results": {"notes": ["With 2% less and more volume (steps of 0.02 in ln V), and the shape and atoms relaxed, in the same magnetic order, the pressure changes by +2.80 and −2.54 GPa, which is a bulk modulus of 133 GPa. Each 1% of volume changes a by 0.23%, b by 0.22% and c by 0.55%.", "The moments are too weak for a slope, at 0.017 μB per atom. From the squeezed cell to the stretched one, the integral of the spin density's size is 0.000, 0.017 and 0.027 μB per atom.", "The remaining notes are on the crystal's structure and ground state.", "The crystal's relaxation began in space group C2/c with 20 atoms in the primitive cell, and ended within 0.03 Å of the higher symmetry of space group Ibam.", "The magnetic order is undecided, since the lowest states are too close to rank with confidence. DFT often gives a metal weak moments that the real one lacks, so this one's may not be real."]}, "run_times": {"this_property": ["r²SCAN relaxation in a fixed cell, 11 runs (20 atoms, 288 k-points, spin-polarised): from 88 s (2 steps) to 3.2 min (4 steps) on 16 vCPUs, summing to 26 min."]}}